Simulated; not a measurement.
{"film": "hydrogenated amorphous silicon, with 10% H", "guest": "Ni", "method": "Plane-wave PAW DFT in our DFT code, at Γ, in fixed periodic cells with one added atom of the guest. Many starts were proposed by a learned potential, and r²SCAN found every structure here, with a cutoff of 330 eV, coarse grids and a held total spin. Energies are single points at those structures, with a free spin and the program's search for lower electronic states, in r²SCAN, r²SCAN+rVV10 and PBEsol at 570 eV, and in HSE06 and DD-PBE0 at 510 eV. (The cutoffs are smooth, and the program's warnings quote their upper ends, 10% higher.) Another method may prefer another site, spin or path than r²SCAN's. DD-PBE0 is PBE0 with 1/ε∞ of exact exchange, here 0.09. A full shell with a wide gap was tested for a magnetic state only in r²SCAN. There is no spin–orbit coupling, and no thermal or zero-point term. A cell's highest filled and lowest empty Kohn–Sham levels are given where they lie at the guest, shifted for its images, which can put them outside the gap.", "cells": "The film is modelled by 6 periodic cells, with no surface, which were chosen from 20 for a low energy, a wide gap and few dangling bonds. First learned NEP potentials quenched them from the melt at a median rate of about 20 K/ps and a chosen density, with springs against gas molecules, and the learned PET-MAD-S 1.6 annealed those. r²SCAN, in an earlier build of our DFT code, then aged each by keeping whichever of over 100 local disturbances lowered it, and r²SCAN+rVV10 relaxed it to zero stress. This record uses 3 of them.", "check_against_measurements": "We found no measured energy of solution or charge level to check these against. Ten ions' bonds in silica, two silicate glasses and As₂Se₃ were a mean of 3.7% from those in X-ray absorption, and mostly too long, which missed our mark of 3%. The measured ions have compensating charges nearby, which these lack, and six are in a glass of another composition.", "known_errors": "Cells scatter by a median 0.14 eV, and in 10 trials another seed's first search moved the stablest energy by a mean of 0.15 eV (each about 6% of a typical one), and at worst by 0.65 eV. In cells four times as large, 9 energies at charge +1 moved by a mean of 0.02 eV (about 1%), 16 at +2 by 0.10 eV (2%), and 10 at higher charges by 0.25 eV (5%), and at worst by 0.53 eV. About a tenth of charged sites have a potential that is centred away from the guest, and can be further off. VASP's r²SCAN, at the same structures, differed from 21 energies of solution by a mean of 0.04 eV (1.5%). A search twice as hard found a site over 0.1 eV lower for 16 of 81 charges, and ended that much higher for 3. Real films have rarer and deeper sites, and other defects, than a few small cells do, and their density may differ.", "film_alone": {"atoms_in_a_cell": {"H": 12, "Si": 108}, "density_g_per_cm3": 2.16, "r²SCAN_permittivity_at_Γ_as_a_median_of_three_cells": {"static": 11.52, "optical": 11.04}, "gap_at_Γ_eV": {"r²SCAN": 1.27, "r²SCAN+rVV10": 1.26, "PBEsol": 1.04, "HSE06": 1.65, "DD-PBE0": 1.51}}, "definitions": "An energy of solution is that of moving one atom from its own crystal (ferromagnetic fcc Ni, relaxed in each semilocal method on a dense mesh), or from the vacuum, to the lowest site found in a cell. Any electrons go to or from the middle of that method's gap. A real contact sets another Fermi level, and each eV higher adds the charge × 1 eV, so a negative energy needn't mean that the metal dissolves. A charge is the whole cell's, and needn't be the guest's oxidation state. Its images are corrected by Kumagai and Oba's scheme. Charges from −1 to +3 were tried. A learned potential relaxed over 100 starts in a cell, in its voids and its bonds, and at each charge r²SCAN relaxed the lowest few and some others. In cell 3 r²SCAN also started from low sites found there for Zn. The guest replaces no atom, so a slow reaction with the film could end lower. A charge has values only if r²SCAN leaves no loose electron, hole or spin in the film in at least half of the cells, though the film's own bonds may take up or give a pair of electrons. A level under 0 or over the gap lies in a band. Two of the film's atoms count as bonded up to 0.33 Å over their covalent radii's sum, unless both are Si, Ge, B or P and they share two or more N, O or C neighbours. A bond is listed as broken or made only if their distance also changes by over 0.5 Å, and a metal's contacts with metals, Si or Ge aren't listed.", "stablest_charge_at_mid-gap": {"r²SCAN": "0", "r²SCAN+rVV10": "0", "PBEsol": "0", "HSE06": "0", "DD-PBE0": "0"}, "its_mean_energy_of_solution_eV": {"from_its_crystal": {"r²SCAN": -0.61, "r²SCAN+rVV10": -0.6, "PBEsol": -0.7}, "from_the_free_atom": {"r²SCAN": -5.2, "r²SCAN+rVV10": -5.44, "PBEsol": -6.16, "HSE06": -3.96, "DD-PBE0": -4.82}}, "references'_moments_μB": {"the_free_atom": 2.0, "an_atom_of_its_crystal": {"r²SCAN": 0.7, "r²SCAN+rVV10": 0.7, "PBEsol": 0.6}}, "mean_charge_levels_over_the_valence_edge_eV": {"r²SCAN": {"+2/0": 0.08, "0/−1": 1.07}, "r²SCAN+rVV10": {"+2/0": 0.09, "0/−1": 1.06}, "PBEsol": {"+2/0": 0.12, "0/−1": 0.85}, "HSE06": {"+2/0": 0.26, "0/−1": 1.37}, "DD-PBE0": {"+2/0": 0.26, "0/−1": 1.21}}, "methods_agree_on": {"the_stablest_charge": true, "the_sign_from_its_crystal": true, "the_sign_from_the_free_atom": true}, "by_charge": {"−1": {"mean_from_its_crystal_eV": {"r²SCAN": -0.18, "r²SCAN+rVV10": -0.16, "PBEsol": -0.37}, "mean_from_the_free_atom_eV": {"r²SCAN": -4.77, "r²SCAN+rVV10": -5.01, "PBEsol": -5.83, "HSE06": -3.41, "DD-PBE0": -4.37}, "r²SCAN_lowest_sites": {"cell 1": {"from_its_crystal_eV": -0.47, "charge_correction_in_that_eV": 0.09, "film's_bonds_changed": "none", "neighbours_Å": "Si 2.15, Si 2.25, Si 2.28, Si 2.29, Si 2.38", "cell's_moment_μB": 1.0, "guest's_Hirshfeld_moment_μB": 0.19, "atoms_within_3.6_Å_of_the_guest_xyz": "Si -0.23 -1.08 1.85; Si 0.03 1.55 1.64; Si -2.25 -0.34 -0.19; Si 1.68 -0.83 -1.30; Si -0.97 -0.76 -2.03; Si -0.42 3.20 0.07; Si 0.34 -2.68 -1.87; Si 0.60 2.74 -1.95"}, "cell 2": {"from_its_crystal_eV": 0.01, "charge_correction_in_that_eV": 0.09, "film's_bonds_changed": "none", "neighbours_Å": "H 1.68, Si 2.23, Si 2.25, Si 2.29, Si 2.37", "cell's_moment_μB": 1.0, "guest's_Hirshfeld_moment_μB": 0.05, "atoms_within_3.6_Å_of_the_guest_xyz": "H -0.84 1.38 0.46; Si 1.42 0.66 -1.59; Si 0.50 -2.11 0.59; Si -1.63 -1.48 -0.65; Si -0.08 1.35 1.86; Si 1.54 -0.33 1.77; Si -1.03 1.96 -2.19; Si -2.67 0.36 -1.66"}, "cell 3": {"from_its_crystal_eV": -0.07, "charge_correction_in_that_eV": 0.1, "film's_bonds_changed": "none", "neighbours_Å": "Si 2.18, Si 2.22, Si 2.30, Si 2.35, Si 2.41, Si 2.45", "cell's_moment_μB": 1.0, "guest's_Hirshfeld_moment_μB": 0.06, "atoms_within_3.6_Å_of_the_guest_xyz": "Si 0.29 1.89 -1.05; Si -1.33 -1.53 0.90; Si 1.78 -0.57 -1.34; Si -0.12 -0.08 2.34; Si 0.23 2.02 1.30; Si -1.66 -1.04 -1.47; H 1.80 0.44 -2.48; H -0.91 -2.95 1.08"}}}, "0": {"mean_from_its_crystal_eV": {"r²SCAN": -0.61, "r²SCAN+rVV10": -0.6, "PBEsol": -0.7}, "mean_from_the_free_atom_eV": {"r²SCAN": -5.2, "r²SCAN+rVV10": -5.44, "PBEsol": -6.16, "HSE06": -3.96, "DD-PBE0": -4.82}, "r²SCAN_lowest_sites": {"cell 1": {"from_its_crystal_eV": -0.89, "film's_bonds_changed": "none", "neighbours_Å": "Si 2.17, Si 2.26, Si 2.30, Si 2.33, Si 2.36", "cell's_moment_μB": 0, "atoms_within_3.6_Å_of_the_guest_xyz": "Si -0.36 -1.09 1.84; Si 0.04 1.41 1.77; Si 1.62 -0.99 -1.31; Si -2.26 -0.55 -0.09; Si -0.95 -0.92 -1.96; Si -0.45 2.98 0.09; Si 0.58 2.57 -1.94; Si 0.31 -2.88 -1.86; Si -0.56 0.94 -3.41"}, "cell 2": {"from_its_crystal_eV": -0.46, "film's_bonds_changed": "none", "neighbours_Å": "H 1.66, Si 2.22, Si 2.26, Si 2.30, Si 2.48, Si 2.66", "cell's_moment_μB": 0, "atoms_within_3.6_Å_of_the_guest_xyz": "H -0.48 1.21 1.03; Si 1.83 0.51 -1.15; Si -1.24 -1.89 -0.12; Si -0.62 1.66 -1.47; Si -2.29 0.08 -0.96; Si 0.33 1.09 2.37; Si 0.86 -2.27 1.10; Si 1.92 -0.59 2.36"}, "cell 3": {"from_its_crystal_eV": -0.49, "film's_bonds_changed": "none", "neighbours_Å": "Si 2.19, Si 2.21, Si 2.22, Si 2.33, Si 2.44", "cell's_moment_μB": 0, "atoms_within_3.6_Å_of_the_guest_xyz": "Si -0.40 2.15 0.19; Si -0.68 -1.11 -1.79; Si -0.73 -1.80 1.08; Si 1.71 0.83 1.35; Si -1.72 1.01 -1.40; Si 1.64 -1.45 -2.21; Si 3.02 -1.26 1.15; Si 2.09 -2.81 -0.34"}}}, "+2": {"mean_from_its_crystal_eV": {"r²SCAN": 0.5, "r²SCAN+rVV10": 0.49, "PBEsol": 0.09}, "mean_from_the_free_atom_eV": {"r²SCAN": -4.09, "r²SCAN+rVV10": -4.36, "PBEsol": -5.36, "HSE06": -2.82, "DD-PBE0": -3.84}, "r²SCAN_lowest_sites": {"cell 1": {"from_its_crystal_eV": 0.32, "charge_correction_in_that_eV": 0.49, "film's_bonds_changed": {"broken": {"Si–Si": 1}}, "neighbours_Å": "Si 2.23, Si 2.31, Si 2.34, Si 2.41, Si 2.43, Si 2.50, Si 2.93", "cell's_moment_μB": 0, "atoms_within_3.6_Å_of_the_guest_xyz": "Si 0.27 2.20 -0.22; Si 0.54 -0.15 -2.25; Si -1.84 -1.00 1.05; Si -2.12 1.05 -0.47; Si 2.30 0.78 0.04; Si 0.30 -1.38 2.07; Si 2.41 -1.35 0.99; Si -1.66 0.55 -2.71; Si 0.68 -2.52 -1.90"}, "cell 2": {"from_its_crystal_eV": 0.61, "charge_correction_in_that_eV": 0.49, "film's_bonds_changed": {"broken": {"Si–Si": 2}, "made": {"Si–Si": 1}}, "neighbours_Å": "Si 2.22, Si 2.24, Si 2.28, Si 2.33, Si 2.35, Si 2.57", "cell's_moment_μB": 0, "atoms_within_3.6_Å_of_the_guest_xyz": "Si 1.37 0.75 -1.59; Si -1.13 -1.88 0.49; Si -1.46 0.16 1.74; Si -1.07 0.23 -2.06; Si 2.01 0.76 0.95; Si 1.19 -2.28 0.02; Si 2.30 -1.45 1.87; Si 2.73 -1.22 -1.52; Si -2.59 1.96 -1.19"}, "cell 3": {"from_its_crystal_eV": 0.58, "charge_correction_in_that_eV": 0.51, "film's_bonds_changed": {"broken": {"Si–Si": 1}, "made": {"Si–Si": 2}}, "neighbours_Å": "Si 2.23, Si 2.34, Si 2.37, Si 2.39, Si 2.44, Si 2.70, Si 2.73", "cell's_moment_μB": 0, "atoms_within_3.6_Å_of_the_guest_xyz": "Si -0.15 -2.22 0.13; Si 0.43 0.73 2.18; Si 2.08 -1.03 0.46; Si -1.11 1.76 -1.17; Si 0.77 0.67 -2.22; Si 0.17 -1.60 -2.17; Si -2.65 0.55 0.31; Si 2.79 0.45 -1.26; Si 0.64 3.08 1.72"}}}}, "charges_with_no_value": {"+1": "In r²SCAN a hole lies in the film, or in a new bond between its anions, in most or all of the cells.", "+3": "In r²SCAN a hole lies in the film, or in a new bond between its anions, in most or all of the cells."}, "doubts": ["Some of these results are doubtful; see the notes after them."], "notes_on_the_results": {"doubts": ["At charge −1 in cell 1, the program questions the state or energy in HSE06 and DD-PBE0 (gap_may_close).", "At charge −1 in cell 3, a site that was lower only by the film's own settling was passed over.", "At charge 0 in cell 3, the film ends 1.04 eV lower in r²SCAN once the guest is taken out again, and that gain isn't counted.", "At charge +2 in cell 2, in r²SCAN, r²SCAN+rVV10, PBEsol, HSE06 and DD-PBE0, a hole lies in the film, or in a new bond between its anions.", "At charge +2 in cell 3, a site that was lower only by the film's own settling was passed over."]}, "run_times": ["the guest's starting places, by geometry alone, 3 runs: 19 to 20 s each on 4 vCPUs (Intel Xeon).", "relaxations with a learned potential, and not DFT, 30 runs (121 atoms): 3 to 26 s each on one shared H100.", "relaxations at each charge, in r²SCAN at the searches' cutoff, in our DFT code, 3 runs (121 atoms): 244 to 257 s each on one H100.", "single points in r²SCAN, then r²SCAN+rVV10, then PBEsol, with the search for lower states, in our DFT code, 12 runs (120 to 121 atoms): 88 to 335 s each on 8 vCPUs (AMD EPYC, AMD EPYC 9755).", "single points in HSE06, then DD-PBE0, with the search for lower states, in our DFT code, 3 runs (120 atoms): 24 to 35 s each on one H200.", "relaxations of the film with the guest taken out, in r²SCAN at the searches' cutoff, in our DFT code, 6 runs (120 atoms): 462 to 1,601 s each on 4 vCPUs (AMD EPYC, AMD EPYC 9755).", "single points in HSE06, then DD-PBE0, with the search for lower states, in our DFT code, 9 runs (121 atoms): 23 to 35 s each on one H100.", "single points in r²SCAN, with the search for lower states, in our DFT code, 3 runs (120 atoms): 58 to 325 s each on 8 vCPUs (AMD EPYC 9755, Intel Xeon).", "relaxations at each charge, in r²SCAN at the searches' cutoff, in our DFT code, 4 runs (121 atoms): 317 to 2,053 s each on 4 vCPUs (AMD EPYC 9755).", "the free atom in r²SCAN, in our DFT code (1 atoms): 366 s on 8 vCPUs (AMD EPYC).", "the free atom in r²SCAN+rVV10, in our DFT code (1 atoms): 402 s on 8 vCPUs (AMD EPYC).", "the free atom in PBEsol, in our DFT code (1 atoms): 344 s on 8 vCPUs (AMD EPYC).", "the free atom in HSE06, in our DFT code (1 atoms): 171 s on 8 vCPUs (AMD EPYC).", "the free atom in DD-PBE0, in our DFT code (1 atoms): 98 s on 8 vCPUs (AMD EPYC).", "the guest's own crystal, relaxed in r²SCAN, in our DFT code (1 atoms): 9 s on 8 vCPUs (AMD EPYC).", "the guest's own crystal, relaxed in r²SCAN+rVV10, in our DFT code (1 atoms): 8 s on 8 vCPUs (AMD EPYC).", "the guest's own crystal, relaxed in PBEsol, in our DFT code (1 atoms): 8 s on 8 vCPUs (AMD EPYC)."]}